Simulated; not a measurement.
{"formula": "Pt5Au", "space_group": "C2/m", "property": "Bader charges", "method": {"name": "r²SCAN, with Bader's analysis of the density", "program": "our DFT code", "known_error": "In our tests on over 100 crystals, our DFT code's and VASP's mean charges of an element differed by 0.01 e in the median, and by about 0.3 e at most, in perchlorates, where our DFT code's match a calculation with all the electrons."}, "notes": ["A Bader charge is not an oxidation state: in a salt it's usually smaller, and in an alloy it also counts how the atoms share the space.", "Our own script averages the atoms' charges, and gives any maximum of the density on a bond between two like atoms of a non-metal or metalloid to those atoms.", "Electrons between the atoms, as in an electride, count as an atom's unless the density has a maximum there.", "The values leave out spin–orbit coupling."], "caution": "The crystal's structure or ground state is in some doubt; see the notes after the results.", "values": {"mean_charges_e": {"Pt": -0.01, "Au": 0.04}, "mean_basin_volumes_Å3": {"Pt": 15.6, "Au": 15.6}}, "structure": {"cell": {"a": 9.342, "b": 2.785, "c": 7.962, "beta": 115.15}, "sites": [["Pt", "2a", 0, 0, 0], ["Pt", "4i", 0.3308, 0, 0.6704], ["Pt", "4i", 0.3352, 0, 0.1628], ["Au", "2c", 0, 0, 0.5]], "relaxed_in": "r²SCAN", "starting_structure": "a calculated one from the Alexandria database"}, "ground_state": {"method": "r²SCAN", "program": "our DFT code", "energy_above_hull_meV_per_atom": 41, "magnetic_order": "none"}, "notes_on_the_results": {"notes": ["The remaining notes are on the crystal's structure and ground state.", "Another structure of this formula, one from Alexandria in space group P4/mmm, lies 15 meV per atom below the crystal."]}, "run_times": {"this_property": ["Our DFT code, r²SCAN single point with Bader charges (6 atoms, 972 k-points): 55 s on 4 vCPUs (Intel Xeon)."]}}